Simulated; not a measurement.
{"formula": "K2(N3)I", "space_group": "P4/mbm", "property": "spin–orbit splittings at the band edges", "method": {"name": "r²SCAN with spin–orbit coupling", "program": "dft", "known_error": "In our tests on 11 semiconductors with no atom heavier than tellurium, r²SCAN's split-off energies were typically 5% under the measured ones (in Carrier and Wei, arXiv:cond-mat/0403409), while its gaps are usually too narrow, and its spin splittings have had only one test against measurement (Sakano et al., arXiv:1205.3005)."}, "notes": ["The bands, and so the gap, were made self-consistent with spin–orbit coupling, with no atom moved.", "The crystal has an inversion, which with time reversal keeps every level twofold, so no band's spins are split.", "The remaining notes are on the crystal's structure and ground state.", "r²SCAN makes azides too stable beside N₂. So an azide can seem stable though the real one would release energy by giving off N₂.", "The gap in r²SCAN is typically 20 to 30% too narrow, by our tests.", "With spin–orbit coupling a gap in r²SCAN is usually too narrow, so it needn't be nearer the real one than the gap without."], "values": {"r²SCAN_gap_without_the_coupling_eV": 4.59, "r²SCAN_gap_with_the_coupling_eV": 4.46, "valence_top_at": "Z", "conduction_bottom_at": "Z", "valence_spin_splitting_meV": 0, "valence_spin_splitting_coefficient_α_eV_Å": 0, "conduction_spin_splitting_meV": 0, "conduction_spin_splitting_coefficient_α_eV_Å": 0}, "structure": {"cell": {"a": 6.077, "c": 7.712}, "sites": [["K", "4e", 0, 0, 0.2661], ["N", "2c", 0, 0.5, 0.5], ["N", "4h", 0.1368, 0.6368, 0.5], ["I", "2d", 0, 0.5, 0]], "relaxed_in": "r²SCAN", "starting_structure": "a calculated one, made by putting other elements into a structure from the Materials Project or the Crystallography Open Database and relaxing it with the learned potential PET-OMat"}, "ground_state": {"method": "r²SCAN", "program": "dft", "energy_above_hull_meV_per_atom": 8, "magnetic_order": "none"}, "notes_on_the_results": {"notes": ["Without the coupling, neither edge is a threefold level that lies clear of the other bands, so no split-off energy is given."]}, "run_times": {"this_property": ["r²SCAN+SOC single point with band energies (12 atoms, 36 k-points, with a search for the band edges over many further k-points): 12 s on 16 vCPUs (Intel Xeon)."]}}